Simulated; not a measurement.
{"formula": "KLi2AsBr6", "space_group": "R-3", "property": "Bader charges", "method": {"name": "r²SCAN+rVV10, with Bader's analysis of the density", "program": "our DFT code", "known_error": "In our tests on over 100 crystals, our DFT code's and VASP's mean charges of an element differed by 0.01 e in the median, and by about 0.3 e at most, in perchlorates, where our DFT code's match a calculation with all the electrons."}, "notes": ["A Bader charge is not an oxidation state: in a salt it's usually smaller, and in an alloy it also counts how the atoms share the space.", "Our own script averages the atoms' charges, and gives any maximum of the density on a bond between two like atoms of a non-metal or metalloid to those atoms.", "The remaining notes are on the crystal's structure and ground state.", "The gap of a halide in r²SCAN+rVV10 is typically 25 to 35% too narrow, by our tests."], "structure": {"cell": {"a": 6.704, "c": 22.971}, "sites": [["K", "3a", 0, 0, 0], ["Li", "6c", 0, 0, 0.1691], ["As", "3b", 0, 0, 0.5], ["Br", "18f", 0.0052, 0.3278, 0.4341]], "relaxed_in": "r²SCAN+rVV10", "starting_structure": "a calculated one from the Alexandria database"}, "values": {"mean_charges_e": {"K": 0.86, "Li": 0.91, "As": 1.08, "Br": -0.63}, "mean_basin_volumes_Å3": {"K": 22.4, "Li": 3.8, "As": 15.6, "Br": 37.8}}, "ground_state": {"method": "r²SCAN+rVV10", "program": "our DFT code", "energy_above_hull_meV_per_atom": 33, "magnetic_order": "none"}, "notes_on_the_results": {"notes": ["The basins leave out 9% of the cell, where the density is under 0.001 electrons per bohr³."]}, "run_times": {"this_property": ["Our DFT code, r²SCAN+rVV10 single point with Bader charges (10 atoms, 196 k-points): 10 s on 16 vCPUs (Intel Xeon)."]}}